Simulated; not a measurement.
{"formula": "Zn0.875Ru0.125O", "space_group": "P6_3mc", "property": "random alloy", "of": {"alloy": "Zn1-xRuxO", "x": 0.125}, "method": {"name": "r²SCAN on a special quasirandom cell of 64 atoms, at 0 K and without the entropy of mixing", "program": "The DFT code (the second only in the runs whose times name it), and icet 4.0 for the arrangement", "known_error": "We have no test on such alloys, and in our tests on six alloys of two metals, the mixing energy missed the measured or fitted one by 17 meV per atom on average, and by 48 in Cu–Au."}, "notes": ["In our tests on metals, r²SCAN made strong magnets' moments 14% too large on average, and gave moments to many that have no magnetic order, which can also shift a mixing energy.", "Without a U, r²SCAN's gap in a compound with moments on an open d shell can be several times too narrow, or missing.", "Spin–orbit coupling is left out, though it is strong on Ru, and can change or remove the moments, and with them the order and any gap.", "The cell holds only 4 Ru atoms, so it is a rough stand-in for a random alloy.", "The distances are means over each shared site's 4 nearest atoms.", "The formation energy is relative to hcp Ru, hcp Zn and O₂ molecules.", "Our list of phases has no other structure of this formula, so none was compared."], "caution": "Some of these results are doubtful; see the notes after them.", "values": {"mixing_energy_meV_per_atom": 76.7, "interaction_parameter_eV_per_shared_site": 1.403, "formation_energy_eV_per_atom": -1.404, "net_spin_moment_μB_per_atom": 0.19, "mean_sizes_of_spin_moments_in_atomic_spheres_μB": {"Ru": 1.81}, "density_g_per_cm3": 5.92, "volume_Å3_per_atom": 12.04, "volume_above_vegards_law_percent": 2.4, "mean_nearest_neighbour_distances_Å": {"Zn–O": 1.97, "Ru–O": 2.15}}, "structure": {"cell": {"a": 3.248, "c": 5.27}, "sites": [[{"Zn": 0.875, "Ru": 0.125}, "2b", "1/3", "2/3", 0], ["O", "2b", "1/3", "2/3", 0.3756]], "relaxed_in": "r²SCAN", "starting_structure": "one between the relaxed ZnO and RuO, both begun in the structure of ZnO, which is a measured one from the Crystallography Open Database"}, "ground_state": {"method": "r²SCAN", "program": "dft", "energy_above_hull_meV_per_atom": 140}, "notes_on_the_results": {"notes": ["The cell has no gap in r²SCAN, so HSE06 wasn't run.", "RuO keeps this space group, but differs much from ZnO in its atoms' places or its cell's shape, and the mixing energy and Vegard's law are taken from that form.", "Among measured and predicted phases the hull is of ZnO (P6_3mc), RuO2 (P4_2/mnm) and Ru, and lies 63 meV per atom below those end members.", "The mixing energy takes the end members on the cell's own k-points, and would be 76.7 meV per atom with them on their usual meshes. In our tests on small cells of metals, the k-points left errors of up to 4 meV per atom in the mixing energy.", "Neither end member was found to have moments. The cell was first relaxed without spin, and then again from 3 μB on each Ru, all parallel. That ended 31.5 meV per atom lower, and gives the values. No other start was tried, so a lower state may exist. A run without spin in both builds of the DFT code puts its energy on the end members' scale, which shifts it by 0.10 meV per atom.", "Two Ru atoms in the cell lie only 2.37 Å apart, against 3.01 for the nearest two of Zn, so its values may be those of bonded pairs.", "The structure is the supercell's average, in ZnO's symmetry, and the atoms lie up to 0.51 Å from its sites. A learned potential took the relaxation's first steps, and DFT finished it."]}, "run_times": {"this_property": ["r²SCAN single point, 16 runs: from 2 s (4 atoms, 605 k-points, light settings) to 33 s (8 atoms, 363 k-points, spin-polarised, light settings) on 4 vCPUs, summing to 3.9 min.", "r²SCAN single point (64 atoms, 5×5×5 k-mesh): 9.8 min on 16 vCPUs (Intel Xeon).", "r²SCAN relaxation, 6 runs (4 atoms): from 8 s (245 k-points, 4 steps) to 2.7 min (320 k-points, spin-polarised, 12 steps) on 4 vCPUs (Intel Xeon), summing to 6.8 min.", "r²SCAN relaxation, 2 runs: 15 s (4 atoms, 5,760 k-points, 4 steps) and 27 min (64 atoms, 4×4×4 k-mesh, 7 steps) on 16 vCPUs (Intel Xeon).", "r²SCAN single point with band energies, 3 runs (4 atoms): from 2 s (245 k-points, bands at 3 k-points) to 9 s (1,176 k-points, bands at 366 k-points) on 4 vCPUs, summing to 17 s.", "The learned potential PET-MAD, first guess at the structure, which DFT may not use (4 atoms): 13 s on 4 vCPUs (AMD EPYC).", "The learned potential PET-MAD, relaxations of the shaken end members, with the choice of their supercell (64 atoms): 32 s on 4 vCPUs (AMD EPYC).", "icet and the learned potential PET-MAD, search for a special quasirandom structure, and its relaxation to start DFT from (64 atoms): 51 s on 4 vCPUs (AMD EPYC).", "r²SCAN relaxation, unconverged (64 atoms, 4×4×4 k-mesh, 6 steps): 26 min on 16 vCPUs (Intel Xeon).", "r²SCAN single point, 3 runs (64 atoms): from 2.0 min (4×4×4 k-mesh) to 10 min (5×5×5 k-mesh, spin-polarised) on 16 vCPUs (Intel Xeon), summing to 18 min.", "r²SCAN relaxation, unconverged (64 atoms, 4×4×4 k-mesh, spin-polarised, 20 steps): 76 min on 16 vCPUs (Intel Xeon).", "r²SCAN relaxation (64 atoms, 4×4×4 k-mesh, spin-polarised, 7 steps): 43 min on 16 vCPUs (Intel Xeon).", "Together these used 54 vCPU-hours.", "Its runs, timed or not, include those on its pure end members."]}}